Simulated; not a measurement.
{"material": "amorphous Si₀.₅Sr₀.₅O₁.₀₉N₀.₂₇ on GaN", "family": "amorphous insulators on GaN and silicon carbide", "design": {"channel": "GaN", "host": "Si", "guest": "Sr", "share": 0.5, "nitrogen": 0.2}, "what": "one cell of amorphous Si₀.₅Sr₀.₅O₁.₀₉N₀.₂₇", "formula": "Sr23N12O51Si23", "method": "Quenched from the melt with the learned potential PET-MAD, which also gave the vibrations, and relaxed with its cell in r²SCAN (our DFT code). The gap with vibrations is from one snapshot, so its difference from the gap at rest is noisy. A gap is at Γ. It passes over one filled level for every 20 anions, and up to as many empty ones that are spread over fewer than ten atoms. The optical permittivity is from r²SCAN in VASP.", "check_against_measurements": {"summary": "Barriers for holes were compared with 18 photoemission values from three groups, mostly of simple oxides on GaN. A change of insulator within one group's values was 0.63 eV off, against 1.03 eV for predicting no change, but among the metal oxides alone it was hardly better than predicting no change. Barriers for electrons failed the same check (1.6 eV off, no better than no change), and oxynitrides, the interface's own dipole and the other properties are unchecked.", "properties": {"barrier for holes": {"bar": "missed, with an error in a change of 0.63 eV, where 0.5 was allowed and predicting no change gives 1.03", "least_change_taken_as_resolved": "0.65 eV"}}, "failed": {"barrier for electrons": "an error in a change of 1.63 eV, against a bar of 0.50 and 1.60 for predicting no change"}}, "caveats": ["By our own rule, a cell is partly crystallised if its cations' strongest Bragg peak is over half a perfect crystal's. Glassy ones have 0.15 to 0.4 of it, and some lie between.", "The hybrid's gaps of these glasses can miss those of real films by about 2 eV either way. Silica's is 9.9 eV against a measured 8.9 (Afanas'ev and Stesmans, 2000), and MgO's barriers on GaN are 2.3 eV for holes and 0.1 for electrons, against a measured 1.2 and 2.8 (Supardan and colleagues, 2019)."], "caution": "Some of these results are doubtful; see the notes after them.", "quench_ps": 13.8, "partly_crystallised": false, "density_g_cm3": 3.62, "optical_permittivity_zz": 8.164, "gap_ev": {"r2scan": 3.655, "hse06": 4.507, "dielectric_dependent_pbe0": 4.236, "dielectric_dependent_pbe0_with_vibrations": 3.722}, "cations": {"Si": {"anions_around": 4.0, "median_bond_angstrom": 1.659}, "Sr": {"anions_around": 6.304, "median_bond_angstrom": 2.589}}, "largest_force_left_ev_angstrom": 0.03, "structure_from_learned_potential": {"lattice_angstrom": [[11.83, 0.0, 0.0], [0.0, 11.83, 0.0], [0.0, 0.0, 11.83]], "sites_fractional": [["Si", 0.093, 0.5564, 0.5091], ["Sr", 0.5684, 0.4601, 0.4281], ["Si", 0.2339, 0.4588, 0.9365], ["O", 0.288, 0.9243, 0.3081], ["O", 0.7088, 0.9994, 0.0854], ["O", 0.2453, 0.6011, 0.1923], ["Sr", 0.1483, 0.7642, 0.2845], ["O", 0.3576, 0.397, 0.702], ["O", 0.7429, 0.923, 0.3434], ["Si", 0.1529, 0.0812, 0.5926], ["O", 0.9911, 0.516, 0.4275], ["O", 0.7206, 0.9369, 0.5759], ["Sr", 0.7273, 0.7181, 0.2572], ["O", 0.2141, 0.7851, 0.0834], ["Si", 0.7702, 0.9552, 0.9718], ["Si", 0.6398, 0.5234, 0.7886], ["O", 0.8046, 0.5152, 0.314], ["O", 0.2293, 0.1307, 0.2529], ["Si", 0.6383, 0.7246, 0.9604], ["Si", 0.6619, 0.216, 0.4129], ["Sr", 0.5455, 0.1178, 0.9531], ["O", 0.257, 0.8391, 0.8356], ["O", 0.3766, 0.4991, 0.4472], ["O", 0.6063, 0.668, 0.4201], ["O", 0.4114, 0.0793, 0.1212], ["O", 0.1813, 0.2198, 0.6127], ["O", 0.0491, 0.6651, 0.5804], ["Si", 0.5168, 0.3106, 0.2043], ["O", 0.8418, 0.7298, 0.5879], ["Sr", 0.6477, 0.1368, 0.6745], ["O", 0.8359, 0.1802, 0.6797], ["O", 0.5868, 0.2554, 0.0988], ["N", 0.8674, 0.1178, 0.4322], ["O", 0.5325, 0.4471, 0.2047], ["Sr", 0.1765, 0.7978, 0.6583], ["Sr", 0.2649, 0.1882, 0.8147], ["Sr", 0.2545, 0.423, 0.2918], ["O", 0.7269, 0.03, 0.8644], ["O", 0.4284, 0.8742, 0.6997], ["O", 0.9061, 0.456, 0.0136], ["O", 0.3814, 0.027, 0.8692], ["Sr", 0.9163, 0.9126, 0.4736], ["O", 0.6081, 0.085, 0.4591], ["Si", 0.3116, 0.1677, 0.1489], ["Sr", 0.5977, 0.0648, 0.2323], ["N", 0.3856, 0.738, 0.4672], ["O", 0.2012, 0.0537, 0.4624], ["O", 0.3351, 0.3641, 0.9147], ["N", 0.1488, 0.4475, 0.584], ["Sr", 0.3842, 0.8817, 0.1124], ["Si", 0.2001, 0.6466, 0.0689], ["O", 0.6721, 0.2963, 0.5239], ["Sr", 0.7014, 0.4235, 0.048], ["Si", 0.441, 0.3772, 0.8184], ["Si", 0.9387, 0.683, 0.668], ["N", 0.2869, 0.5855, 0.9717], ["O", 0.194, 0.6172, 0.4366], ["Si", 0.6685, 0.958, 0.4537], ["Sr", 0.4056, 0.6844, 0.8211], ["O", 0.0087, 0.4874, 0.2147], ["Si", 0.1082, 0.3136, 0.5352], ["N", 0.0584, 0.6293, 0.0368], ["O", 0.1775, 0.4719, 0.8044], ["Sr", 0.8962, 0.0504, 0.2063], ["Sr", 0.9514, 0.3721, 0.7994], ["N", 0.969, 0.3042, 0.5601], ["N", 0.5179, 0.4888, 0.8536], ["O", 0.6793, 0.6348, 0.0562], ["Sr", 0.3815, 0.9595, 0.5088], ["Si", 0.0964, 0.2503, 0.0285], ["O", 0.2236, 0.1871, 0.0425], ["O", 0.6513, 0.6667, 0.831], ["Si", 0.3335, 0.9413, 0.7756], ["O", 0.7389, 0.8189, 0.9539], ["O", 0.4951, 0.2527, 0.8029], ["O", 0.7475, 0.4588, 0.8429], ["Si", 0.5036, 0.7537, 0.3873], ["Si", 0.1914, 0.0197, 0.3266], ["Sr", 0.9532, 0.2995, 0.3198], ["Si", 0.0235, 0.4939, 0.0724], ["Si", 0.9155, 0.1689, 0.5626], ["Si", 0.9315, 0.5632, 0.3069], ["O", 0.9081, 0.9554, 0.9856], ["O", 0.0108, 0.218, 0.1284], ["N", 0.0127, 0.06, 0.6028], ["Sr", 0.0786, 0.8355, 0.9462], ["Si", 0.3265, 0.6146, 0.4932], ["O", 0.6413, 0.5367, 0.6521], ["N", 0.783, 0.1793, 0.3447], ["Sr", 0.8697, 0.6328, 0.9116], ["N", 0.1307, 0.399, 0.0269], ["N", 0.5553, 0.257, 0.3283], ["O", 0.5118, 0.7674, 0.982], ["O", 0.2943, 0.6045, 0.6388], ["Si", 0.2475, 0.4764, 0.6836], ["Sr", 0.812, 0.4549, 0.5585], ["O", 0.9416, 0.6978, 0.2975], ["O", 0.1401, 0.3072, 0.404], ["O", 0.9157, 0.5593, 0.7196], ["Sr", 0.9349, 0.0625, 0.8044], ["O", 0.9897, 0.7687, 0.7643], ["O", 0.499, 0.763, 0.2499], ["Sr", 0.6435, 0.7482, 0.6215], ["Sr", 0.4525, 0.601, 0.1153], ["O", 0.0676, 0.9661, 0.3015], ["O", 0.0586, 0.2147, 0.8991], ["O", 0.5518, 0.8802, 0.436], ["O", 0.3749, 0.2882, 0.1824], ["N", 0.2403, 0.0078, 0.6808]]}, "structure_after_r2scan": {"lattice_angstrom": [[11.772, 0.11, 0.147], [0.11, 12.156, -0.041], [0.147, -0.041, 11.688]], "sites_fractional": [["Si", 0.103, 0.5519, 0.5132], ["Sr", 0.5891, 0.4636, 0.4057], ["Si", 0.2404, 0.4586, 0.9419], ["O", 0.2964, 0.9383, 0.3059], ["O", 0.6795, 0.9922, 0.092], ["O", 0.2357, 0.5999, 0.2068], ["Sr", 0.1647, 0.7706, 0.3072], ["O", 0.3598, 0.3846, 0.6967], ["O", 0.7521, 0.9215, 0.3496], ["Si", 0.1501, 0.085, 0.5968], ["O", 0.0019, 0.5169, 0.43], ["O", 0.7167, 0.9429, 0.5835], ["Sr", 0.744, 0.7287, 0.2545], ["O", 0.2068, 0.7749, 0.0926], ["Si", 0.7547, 0.9525, 0.9806], ["Si", 0.6396, 0.5261, 0.7801], ["O", 0.8068, 0.5195, 0.3328], ["O", 0.22, 0.1341, 0.2474], ["Si", 0.6315, 0.7242, 0.9591], ["Si", 0.6661, 0.2114, 0.3959], ["Sr", 0.5493, 0.1214, 0.9529], ["O", 0.2319, 0.8723, 0.8677], ["O", 0.3978, 0.5012, 0.443], ["O", 0.6187, 0.6773, 0.415], ["O", 0.4044, 0.0794, 0.1121], ["O", 0.1825, 0.2202, 0.6158], ["O", 0.0619, 0.6541, 0.5935], ["Si", 0.5149, 0.3076, 0.189], ["O", 0.8556, 0.7373, 0.5869], ["Sr", 0.6459, 0.1521, 0.6617], ["O", 0.8353, 0.2001, 0.69], ["O", 0.5774, 0.2763, 0.0685], ["N", 0.8703, 0.1268, 0.4413], ["O", 0.5169, 0.4431, 0.2042], ["Sr", 0.1726, 0.7907, 0.6795], ["Sr", 0.2729, 0.1924, 0.8082], ["Sr", 0.2735, 0.4262, 0.2974], ["O", 0.7266, 0.0309, 0.8724], ["O", 0.3878, 0.8488, 0.7091], ["O", 0.9068, 0.4514, 0.0069], ["O", 0.3895, 0.0239, 0.8637], ["Sr", 0.9266, 0.9228, 0.4893], ["O", 0.616, 0.0861, 0.4488], ["Si", 0.3064, 0.1691, 0.1441], ["Sr", 0.5436, 0.0169, 0.2487], ["N", 0.3913, 0.7329, 0.4565], ["O", 0.1986, 0.065, 0.4621], ["O", 0.3408, 0.3639, 0.9138], ["N", 0.1556, 0.4437, 0.5879], ["Sr", 0.3515, 0.8998, 0.0448], ["Si", 0.1939, 0.6402, 0.0807], ["O", 0.6647, 0.2948, 0.5073], ["Sr", 0.6975, 0.4281, 0.0403], ["Si", 0.4451, 0.3748, 0.8124], ["Si", 0.9418, 0.6772, 0.6696], ["N", 0.2913, 0.5786, 0.9881], ["O", 0.2069, 0.6059, 0.4398], ["Si", 0.6717, 0.9605, 0.4579], ["Sr", 0.3979, 0.6723, 0.8251], ["O", 0.9997, 0.4753, 0.2134], ["Si", 0.1164, 0.3147, 0.5373], ["N", 0.0559, 0.6186, 0.0391], ["O", 0.1928, 0.4835, 0.8081], ["Sr", 0.8857, 0.0455, 0.2115], ["Sr", 0.9441, 0.3679, 0.7913], ["N", 0.9748, 0.3081, 0.5588], ["N", 0.514, 0.4896, 0.8365], ["O", 0.6749, 0.637, 0.0546], ["Sr", 0.3585, 0.9366, 0.5145], ["Si", 0.0968, 0.2539, 0.0207], ["O", 0.2245, 0.1895, 0.0339], ["O", 0.648, 0.6643, 0.829], ["Si", 0.3171, 0.945, 0.7821], ["O", 0.7269, 0.8202, 0.9522], ["O", 0.5015, 0.2532, 0.7977], ["O", 0.7444, 0.4611, 0.8388], ["Si", 0.5139, 0.7605, 0.3853], ["Si", 0.1915, 0.0254, 0.3262], ["Sr", 0.9774, 0.2873, 0.3138], ["Si", 0.0215, 0.4875, 0.0705], ["Si", 0.9181, 0.1791, 0.5704], ["Si", 0.9362, 0.5589, 0.3109], ["O", 0.8915, 0.9535, 0.0044], ["O", 0.0075, 0.218, 0.1181], ["N", 0.0092, 0.0736, 0.6151], ["Sr", 0.0546, 0.8238, 0.9678], ["Si", 0.3399, 0.6116, 0.4913], ["O", 0.6506, 0.5423, 0.643], ["N", 0.8015, 0.1842, 0.3495], ["Sr", 0.8664, 0.6234, 0.9103], ["N", 0.1324, 0.3962, 0.0251], ["N", 0.5677, 0.2428, 0.3008], ["O", 0.501, 0.7614, 0.9796], ["O", 0.3086, 0.5948, 0.6368], ["Si", 0.2568, 0.473, 0.6822], ["Sr", 0.8161, 0.4503, 0.5481], ["O", 0.9503, 0.6878, 0.2911], ["O", 0.1557, 0.3109, 0.4054], ["O", 0.9078, 0.5555, 0.711], ["Sr", 0.9296, 0.0726, 0.8194], ["O", 0.9827, 0.751, 0.7788], ["O", 0.5164, 0.7822, 0.2483], ["Sr", 0.6569, 0.7477, 0.6186], ["Sr", 0.4494, 0.6184, 0.1358], ["O", 0.0698, 0.9714, 0.2997], ["O", 0.0622, 0.2222, 0.8898], ["O", 0.5525, 0.8859, 0.4424], ["O", 0.3724, 0.2818, 0.1798], ["N", 0.2368, 0.0157, 0.686]]}, "notes_on_the_results": {"known_limit": "Against 12 measured cases on GaN and SiC, ten of this method's conduction edges were within about 0.8 eV, as often high as low. MgO's was about 3 eV too low, and that of an oxide of Al and Ti 1.5 eV too high. So a change in the barrier for electrons between insulators was no better than predicting none. "}, "run_times": ["r²SCAN and HSE06 on the channel's crystal in our DFT code (4 atoms): 11 s on 16 vCPUs (Intel Xeon).", "melt, quench and vibrations of the glass with PET-MAD, 6 runs (109 atoms): 3,058 to 3,167 s each on 4 vCPUs (AMD EPYC).", "r²SCAN relaxation of the glass in our DFT code, 6 runs (109 atoms): 121 to 418 s each on 16 vCPUs (AMD EPYC, Intel Xeon).", "levels of the glass in our DFT code, once with HSE06 and twice with dielectric-dependent PBE0, 6 runs (109 atoms): 290 to 366 s each on 16 vCPUs (Intel Xeon).", "melt and quench of the insulator on the channel with PET-MAD, 10 runs (294 atoms): 834 to 1,782 s each on 16 vCPUs (AMD EPYC, Intel Xeon).", "r²SCAN relaxation of the stack in our DFT code, 10 runs (384 atoms): 383 to 1,456 s each on 16 vCPUs (Intel Xeon)."]}